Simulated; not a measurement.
{"series": "CH3OH* + I* → CH3O* + HI* on Mo(321)", "what_changes": "the layer that covers the face", "about": "These values are gathered from the members' own records, and the series may have further members that aren't given here. A pair of members is compared in the methods that have both. The methods disagree on it if two put it in opposite orders, each by more than any stated margin, and it's otherwise too close to tell if one is within that margin. Signs are counted likewise. A percentage is null where the mean size is within the margin. Agreement between methods doesn't show that they're right.", "quantities": [{"quantity": "the top above the reactants, in eV", "methods_and_checks": ["Plane-wave PAW DFT. rev-vdW-DF2 made the structures and vibrations, from starts that learned potentials proposed, and r²SCAN+rVV10, optB88-vdW and RPBE are single points on those structures. optB88-vdW is close kin to rev-vdW-DF2, so their agreement shows little. RPBE has no dispersion, so it binds large fragments too weakly, to the slab and to each other. A star marks what is adsorbed. Energies are electronic, with no zero-point energy unless they say so. PET-MAD ran with D3 dispersion. A covered cell keeps its whole layer, and no barrier to getting through that is counted. Against 15 barriers of small molecules on Ru, Rh, Ir and NiAl, derived from measurements (three are those of functionals that match molecular beams, one of them RPBE), the mean absolute error was 0.41 eV (46% of the mean size) in rev-vdW-DF2, 0.50 (55%) in r²SCAN+rVV10, 0.35 (39%) in optB88-vdW and 0.16 (18%) in RPBE. On average rev-vdW-DF2 put the 7 from the gas 0.56 eV (77%) too low, the 5 splittings on the surface 0.29 eV (31%) too low and the 3 recombinations 0.28 eV (22%) too high. In rev-vdW-DF2, 29 differences between them of over 0.2 eV (0.87 on average) were 58% off, and 86% had the right sign. So rev-vdW-DF2 missed our pass mark (0.2 eV and 25%, with differences under 50% off and 85% right in sign). RPBE met it. Trends between faces are barely tested. No measured case had a halogen, a precursor or a large ligand, or was on Mo or a silicide. That check is of clean faces. Among spectators only two values were checked, water's binding among O on Ru and CO's barrier to burning among O on Rh (with 0.44 of a layer, against the measured 0.5), and the mean absolute error was 0.18 eV (20% of the mean size) in rev-vdW-DF2, 0.33 (37%) in r²SCAN+rVV10, 0.18 (21%) in optB88-vdW and 0.27 (30%) in RPBE. These are too few for a pass."], "members": [{"member": "none", "rev-vdW-DF2": 0.88, "r²SCAN+rVV10": 1.04, "optB88-vdW": 0.86, "RPBE": 1.08}, {"member": "I*, 6 in the cell, or 5.4 a nm²", "rev-vdW-DF2": 0.55, "r²SCAN+rVV10": 0.59, "optB88-vdW": 0.46, "RPBE": 0.54}], "agreement": {"margin": 0.05, "all methods but RPBE": {"on_each_member's_sign": {"agree": 2, "disagree": 0}, "on_each_pair's_order": {"agree": 1, "disagree": 0}}, "all methods": {"on_each_member's_sign": {"agree": 2, "disagree": 0}, "on_each_pair's_order": {"agree": 1, "disagree": 0}}, "r²SCAN+rVV10 against rev-vdW-DF2": {"on_each_member's_sign": {"agree": 2, "disagree": 0}, "on_each_pair's_order": {"agree": 1, "disagree": 0}, "mean_difference": 0.1, "mean_absolute_difference_as_percent_of_the_mean_size": 14.0, "mean_absolute_difference_in_changes_between_members_as_percent_of_their_mean_size": 36.4}, "optB88-vdW against rev-vdW-DF2": {"on_each_member's_sign": {"agree": 2, "disagree": 0}, "on_each_pair's_order": {"agree": 1, "disagree": 0}, "mean_difference": -0.055, "mean_absolute_difference_as_percent_of_the_mean_size": 7.7, "mean_absolute_difference_in_changes_between_members_as_percent_of_their_mean_size": 21.2}, "RPBE against rev-vdW-DF2": {"on_each_member's_sign": {"agree": 2, "disagree": 0}, "on_each_pair's_order": {"agree": 1, "disagree": 0}, "mean_difference": 0.095, "mean_absolute_difference_as_percent_of_the_mean_size": 14.7, "mean_absolute_difference_in_changes_between_members_as_percent_of_their_mean_size": 63.6}}}]}